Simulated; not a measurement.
{"material": "amorphous SiO₂/largely crystalline HfO₂ with an oxide layer of 50% Ce and 50% Ga", "family": "dipole layers between amorphous silica and largely crystalline hafnia", "design": {"dopant": "Ce", "codopant": "Ga", "share": 50}, "added_cations_1e14_per_cm2": {"Ce": 3.63, "Ga": 3.63}, "method": "Learned potentials made this structure. NEP89 quenched the two films, and PET-MAD relaxed them, and then, with every mass set to 25 u, melted the middle of the stack at 5000 K, held it at 3200 K for 4.5 ps, cooled it to 1400 K in 9 ps and then to 100 K, and relaxed it. r²SCAN at 500 eV (PAW, Γ point, dipole correction) then relaxed it for up to 12 steps, towards 0.12 eV/Å. Atoms tagged 0 stayed where the potentials put them, and those tagged 2 moved as one body. The undoped stacks' and crystalline oxides' values were calculated beforehand in the DFT code, with the same PAW files. A threshold shift is the vacuum step of a blank, which is the same stack with a layer of HfO₂, less this stack's.", "check_against_measurements": "This method missed its check: for six elements, differences between mean shifts were 0.32 V off, where 0.25 was allowed and predicting no change gives 0.44. That supports a large change's direction, and not its size. The other quantities are unchecked. No measured shift was compared for Ce. No measured shift was compared for Ga.", "limits": "There is no silicon channel, gate metal or fixed charge, and the layer was put at the interface by hand. The potentials have no explicit long-range electrostatics. PET-MAD's energies favour large dipoles more than r²SCAN's do, so it probably exaggerates differences between layers. The slab's free faces can set its gap. The melt's height is fixed by an assumed volume for each oxide, which the added thickness mostly repeats.", "note": "This is one small glass. Its step scatters from glass to glass by 0.6 to 1.2 V, depending on the layer, so only the mean of many is a prediction. A state's shares are as the DFT code divides it among the atoms, and another division would give other shares.", "zero_of_the_shifts": "The blank only adds HfO₂ to HfO₂, which should shift nothing, yet its vacuum step lies 0.26 ± 0.05 V from that of the stack with no layer, for an unknown cause. So the zero of these shifts is unsure by about that much, and those from the blank were mostly more negative than the measured ones. This layer's mean shift is negative from the blank and positive from the stack with no layer, so the calculation doesn't show which way it moves a threshold.", "threshold_shift_of_all_cells_V": {"mean": -0.253, "standard_error": 0.059, "cells": 126, "mean_from_the_stack_with_no_layer": 0.024}, "r2SCAN": {"vacuum_step_hafnia_less_silica_eV": -1.131, "slab_gap_eV": 1.868, "highest_filled_state_shares": {"O": 0.88, "Si": 0.01, "Hf": 0.03, "Ce": 0.09, "Ga": 0.0}, "lowest_empty_state_shares": {"O": 0.03, "Si": 0.0, "Hf": 0.0, "Ce": 0.96, "Ga": 0.0}, "threshold_shift_V": -0.458, "largest_force_left_eV_per_angstrom": 0.24, "dopants": {"Ce": {"effective_coordination_number": 4.17, "oxygen_bond_angstrom": 2.159, "share_of_its_oxygens_on_Si": 0.47, "share_of_its_oxygens_on_Hf": 0.47}, "Ga": {"effective_coordination_number": 4.42, "oxygen_bond_angstrom": 1.89, "share_of_its_oxygens_on_Si": 0.12, "share_of_its_oxygens_on_Hf": 0.69}}, "Si_O_Si_bridges": 43, "oxygens_on_one_Si": 10, "O_O_bonds": 0}, "structure_from_the_learned_potentials": {"cell_angstrom": [10.5, 10.5, 29.0], "elements": "O Si O O Si O O O O O O O Si Si O O Si Si O O Si O O O O O O Si Si O Si Si O Si Si Si O Si O O O Si Si O O O O O Si Si O O Si Si O O O O O O Si O O O O Si O O O O Si O O O O Hf O O Hf O O O O O O O Hf O O O O O O Hf O O O O Hf O O O Hf Hf O O Hf Hf O O O O O O O O Hf O Hf O Hf Hf O Hf O Hf O Hf O Hf Hf O Hf O O Hf O Hf Hf O O Hf O Hf O Ce O O O Ce O O Ce Ga Ga O O O O O O O O Ga Ga Ce", "tags": "1110101000100111000001001001111110110001010111110001001000010100101100101222221122111122212121221122121111222111111212221222212121112121222112111111111111111111111111", "positions_angstrom": [[1.908, 5.459, 11.006], [1.89, 6.985, 11.443], [9.176, 1.957, 11.958], [10.174, 3.996, 5.326], [5.221, 3.466, 11.896], [6.128, 1.006, 5.804], [4.785, 1.944, 9.488], [4.032, 7.667, 8.427], [0.287, 7.834, 7.642], [8.171, 8.088, 7.991], [4.157, 9.638, 13.352], [9.475, 1.37, 5.717], [5.433, 10.312, 6.698], [3.825, 3.294, 9.45], [9.845, 8.756, 9.985], [10.357, 9.81, 12.592], [9.619, 8.668, 8.392], [2.504, 10.096, 6.96], [2.319, 4.42, 5.704], [2.261, 8.677, 6.158], [0.765, 8.012, 6.097], [7.095, 6.95, 10.141], [1.303, 0.606, 6.587], [10.314, 9.224, 5.486], [8.447, 8.182, 12.118], [5.412, 8.695, 6.38], [7.575, 3.194, 5.628], [0.886, 4.354, 13.885], [4.29, 8.606, 12.14], [4.536, 4.223, 10.622], [7.132, 7.276, 11.735], [7.62, 1.736, 11.687], [10.348, 4.146, 9.892], [4.936, 7.294, 7.123], [6.3, 5.425, 13.957], [1.195, 4.026, 10.81], [6.409, 2.52, 7.93], [6.594, 1.3, 8.991], [6.242, 6.45, 7.57], [2.288, 3.057, 10.071], [8.523, 5.543, 8.55], [9.924, 8.63, 11.581], [10.264, 0.127, 6.371], [7.586, 1.029, 10.167], [0.746, 3.67, 12.365], [3.154, 7.436, 12.364], [3.98, 8.059, 16.41], [5.797, 8.053, 12.123], [9.132, 2.937, 6.034], [0.816, 5.0, 5.958], [6.099, 10.469, 8.181], [1.981, 7.822, 10.067], [6.217, 2.586, 6.305], [9.75, 4.507, 8.424], [10.107, 5.101, 14.541], [9.269, 3.171, 7.638], [0.504, 5.069, 7.556], [4.152, 6.164, 6.246], [0.719, 6.55, 5.394], [4.069, 9.228, 10.644], [3.755, 4.588, 6.477], [1.213, 2.984, 14.741], [2.544, 9.824, 8.552], [3.454, 4.271, 8.041], [0.424, 7.397, 12.068], [7.463, 6.754, 8.563], [4.461, 2.162, 12.499], [8.793, 7.136, 15.853], [3.888, 0.28, 6.557], [4.923, 3.544, 5.978], [3.197, 8.643, 9.416], [9.679, 10.195, 7.834], [3.982, 0.676, 20.055], [2.8, 2.423, 21.654], [0.074, 2.415, 21.849], [4.204, 7.664, 22.144], [2.832, 0.666, 23.605], [8.084, 0.667, 23.606], [2.352, 2.44, 16.329], [3.607, 2.234, 18.037], [0.068, 5.911, 21.853], [8.078, 4.166, 23.62], [6.685, 7.536, 19.676], [8.858, 4.939, 17.645], [6.175, 5.865, 17.884], [1.429, 7.799, 20.03], [9.451, 4.162, 22.144], [2.828, 4.163, 23.615], [0.393, 0.66, 23.664], [0.962, 2.866, 17.903], [2.791, 5.909, 21.657], [3.917, 4.133, 19.908], [8.041, 5.909, 21.659], [7.73, 5.75, 19.396], [8.051, 2.425, 21.659], [0.075, 9.41, 21.845], [6.621, 4.158, 19.766], [3.962, 7.786, 19.893], [1.542, 2.414, 23.237], [8.081, 7.662, 23.61], [0.756, 6.126, 18.195], [5.639, 7.669, 23.674], [5.124, 7.618, 18.214], [10.39, 0.501, 18.184], [1.064, 0.703, 16.453], [8.757, 2.27, 14.875], [4.204, 4.166, 22.144], [6.793, 2.417, 23.241], [5.32, 9.414, 21.852], [3.643, 5.995, 18.01], [9.237, 0.759, 20.004], [1.48, 8.211, 15.242], [9.158, 7.453, 19.938], [1.392, 4.284, 19.911], [6.205, 0.74, 16.026], [0.389, 7.663, 23.669], [4.984, 4.178, 18.175], [5.644, 0.666, 23.667], [9.456, 7.66, 22.141], [5.637, 4.166, 23.673], [7.73, 9.304, 19.531], [4.21, 0.667, 22.14], [2.829, 7.662, 23.612], [6.788, 5.915, 23.244], [5.325, 2.418, 21.851], [7.778, 2.38, 19.469], [5.317, 5.917, 21.858], [2.562, 9.518, 19.618], [2.798, 9.413, 21.656], [2.387, 6.042, 19.591], [2.491, 9.593, 16.295], [1.241, 9.161, 17.948], [1.541, 9.41, 23.236], [1.38, 0.727, 19.59], [8.05, 9.413, 21.657], [2.399, 2.528, 19.63], [0.387, 4.161, 23.67], [9.461, 0.662, 22.139], [6.791, 9.414, 23.238], [6.233, 9.365, 18.06], [8.72, 1.6, 17.675], [1.537, 5.91, 23.241], [6.18, 2.519, 18.031], [5.25, 0.704, 18.274], [5.299, 6.487, 14.66], [9.897, 8.206, 14.627], [3.718, 4.047, 16.288], [6.69, 0.654, 19.738], [3.395, 0.848, 15.548], [3.374, 6.21, 15.46], [2.131, 5.365, 13.942], [7.182, 4.695, 15.076], [5.159, 0.887, 14.047], [8.005, 1.034, 16.03], [0.034, 7.805, 18.713], [9.192, 4.064, 19.943], [7.26, 6.046, 12.77], [6.765, 3.095, 11.489], [9.13, 10.175, 15.218], [5.279, 4.424, 13.194], [6.996, 0.785, 12.831], [9.264, 9.28, 18.187], [3.672, 9.876, 17.969], [10.478, 4.402, 18.554], [8.73, 5.252, 15.808], [10.077, 1.322, 13.744]]}, "structure_after_r2SCAN": {"cell_angstrom": [10.5, 10.5, 29.0], "elements": "O Si O O Si O O O O O O O Si Si O O Si Si O O Si O O O O O O Si Si O Si Si O Si Si Si O Si O O O Si Si O O O O O Si Si O O Si Si O O O O O O Si O O O O Si O O O O Si O O O O Hf O O Hf O O O O O O O Hf O O O O O O Hf O O O O Hf O O O Hf Hf O O Hf Hf O O O O O O O O Hf O Hf O Hf Hf O Hf O Hf O Hf O Hf Hf O Hf O O Hf O Hf Hf O O Hf O Hf O Ce O O O Ce O O Ce Ga Ga O O O O O O O O Ga Ga Ce", "tags": "1110101000100111000001001001111110110001010111110001001000010100101100101222221122111122212121221122121111222111111212221222212121112121222112111111111111111111111111", "positions_angstrom": [[1.993, 5.348, 10.734], [1.972, 6.813, 11.342], [9.491, 1.861, 11.652], [10.174, 3.996, 5.326], [5.429, 3.358, 11.762], [6.128, 1.006, 5.804], [4.868, 1.866, 9.494], [4.032, 7.667, 8.427], [0.287, 7.834, 7.642], [8.171, 8.088, 7.991], [3.989, 9.314, 13.469], [9.475, 1.37, 5.717], [5.433, 10.312, 6.698], [3.9, 3.234, 9.392], [9.873, 8.682, 9.968], [10.607, 9.652, 12.464], [9.619, 8.668, 8.392], [2.504, 10.096, 6.96], [2.319, 4.42, 5.704], [2.261, 8.677, 6.158], [0.765, 8.012, 6.097], [7.062, 7.001, 10.129], [1.303, 0.606, 6.587], [10.314, 9.224, 5.486], [8.557, 8.104, 12.109], [5.412, 8.695, 6.38], [7.575, 3.194, 5.628], [1.009, 4.294, 13.645], [4.309, 8.446, 12.14], [4.666, 4.135, 10.542], [7.187, 7.291, 11.724], [7.922, 1.721, 11.487], [10.363, 4.073, 9.849], [4.936, 7.294, 7.123], [6.404, 5.281, 13.843], [1.272, 3.915, 10.64], [6.409, 2.52, 7.93], [6.594, 1.3, 8.991], [6.242, 6.45, 7.57], [2.368, 2.916, 9.963], [8.523, 5.543, 8.55], [10.046, 8.471, 11.535], [10.264, 0.127, 6.371], [7.732, 0.999, 10.011], [0.882, 3.532, 12.18], [3.338, 7.152, 12.178], [4.221, 7.916, 16.225], [5.912, 8.188, 12.194], [9.132, 2.937, 6.034], [0.816, 5.0, 5.958], [6.099, 10.469, 8.181], [2.001, 7.814, 10.069], [6.217, 2.586, 6.305], [9.75, 4.507, 8.424], [10.226, 5.061, 14.223], [9.269, 3.171, 7.638], [0.504, 5.069, 7.556], [4.152, 6.164, 6.246], [0.719, 6.55, 5.394], [4.079, 9.186, 10.695], [3.755, 4.588, 6.477], [1.354, 2.943, 14.514], [2.544, 9.824, 8.552], [3.454, 4.271, 8.041], [0.502, 7.193, 11.99], [7.463, 6.754, 8.563], [4.773, 1.974, 12.307], [8.802, 7.009, 15.532], [3.888, 0.28, 6.557], [4.923, 3.544, 5.978], [3.207, 8.646, 9.422], [9.679, 10.195, 7.834], [4.578, 0.514, 19.511], [3.432, 2.237, 21.124], [0.706, 2.228, 21.318], [4.836, 7.478, 21.614], [3.464, 0.48, 23.075], [8.716, 0.48, 23.075], [2.741, 2.327, 15.856], [4.211, 2.287, 17.494], [0.7, 5.725, 21.323], [8.71, 3.979, 23.09], [7.294, 7.379, 19.158], [9.427, 4.818, 17.224], [6.868, 5.656, 17.432], [2.07, 7.61, 19.483], [10.083, 3.975, 21.614], [3.46, 3.977, 23.084], [1.025, 0.474, 23.134], [1.44, 2.572, 17.492], [3.423, 5.723, 21.127], [4.543, 3.944, 19.502], [8.673, 5.723, 21.128], [8.374, 5.611, 18.946], [8.683, 2.239, 21.128], [0.706, 9.223, 21.315], [7.23, 3.979, 19.325], [4.588, 7.626, 19.296], [2.174, 2.228, 22.706], [8.713, 7.476, 23.079], [1.427, 5.948, 17.579], [6.271, 7.483, 23.144], [5.746, 7.363, 17.635], [10.977, 0.336, 17.683], [1.464, 0.482, 15.814], [9.05, 2.264, 14.458], [4.836, 3.979, 21.614], [7.425, 2.231, 22.711], [5.952, 9.228, 21.322], [4.337, 5.668, 17.545], [9.83, 0.545, 19.476], [1.712, 8.039, 14.95], [9.806, 7.25, 19.392], [2.023, 4.128, 19.337], [6.584, 0.627, 15.628], [1.021, 7.476, 23.139], [5.712, 4.003, 17.871], [6.276, 0.479, 23.136], [10.088, 7.474, 21.611], [6.269, 3.979, 23.143], [8.289, 9.146, 18.983], [4.842, 0.481, 21.61], [3.461, 7.476, 23.081], [7.42, 5.728, 22.714], [5.957, 2.232, 21.321], [8.389, 2.175, 18.991], [5.949, 5.731, 21.328], [3.188, 9.363, 19.033], [3.43, 9.227, 21.126], [3.036, 5.868, 19.076], [2.987, 9.486, 15.642], [1.772, 9.049, 17.47], [2.172, 9.224, 22.706], [1.982, 0.553, 19.093], [8.682, 9.226, 21.127], [3.008, 2.342, 19.116], [1.018, 3.975, 23.14], [10.093, 0.476, 21.609], [7.423, 9.228, 22.708], [6.699, 9.184, 17.541], [9.291, 1.477, 17.207], [2.169, 5.723, 22.71], [6.828, 2.345, 17.542], [5.793, 0.561, 17.727], [5.496, 6.346, 14.628], [10.1, 8.159, 14.586], [3.707, 4.006, 15.584], [7.277, 0.461, 19.2], [3.832, 0.871, 14.997], [3.427, 6.084, 15.22], [2.192, 5.355, 13.591], [7.339, 4.456, 14.856], [5.528, 0.562, 13.671], [8.361, 1.061, 15.657], [0.676, 7.633, 18.186], [9.821, 3.88, 19.449], [7.277, 5.987, 12.644], [7.006, 3.064, 11.377], [9.392, 10.166, 14.883], [5.383, 4.301, 13.062], [7.366, 0.701, 12.612], [9.791, 9.096, 17.6], [4.065, 10.059, 17.305], [11.072, 4.23, 18.046], [8.895, 5.123, 15.481], [10.441, 1.238, 13.441]]}, "run_times": ["melt and quench of 2 cells with the learned potential PET-MAD, 64 runs (166 atoms): 2,570 to 5,156 s each on 4 vCPUs (AMD EPYC, Intel Xeon).", "r²SCAN relaxation, 128 runs (166 atoms): 388 to 4,850 s each on 16 vCPUs (AMD EPYC, Intel Xeon).", "HSE06 single point, 4 runs (166 atoms): 879 to 1,239 s each on 16 vCPUs (AMD EPYC, Intel Xeon)."]}